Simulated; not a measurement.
{"formula": "RbLaCdSe3", "space_group": "Cmcm", "property": "electric field gradients and quadrupole couplings", "method": {"name": "r²SCAN+rVV10", "program": "dft", "known_error": "In our tests on 74 crystals, 83 quadrupole couplings of various elements lay typically 10% from the measured ones, and within 25% four times in five, though small ones can be far off."}, "notes": ["The gradients are for atoms at rest. Vzz is the tensor's principal value of largest size. A coupling is the size of eQVzz/h, for the isotope's tabulated quadrupole moment Q (Stone, IAEA, INDC(NDS)-0833, 2021). A site's number counts its element's sites in the structure's order.", "The remaining notes are on the crystal's structure and ground state.", "The gap in r²SCAN+rVV10 is typically 20 to 30% too narrow, by our tests."], "caution": "Some of these results are doubtful; see the notes after them.", "values": {"sites": {"Rb": {"Vzz_1e21_V_per_m2": 0.46, "asymmetry": 0.8, "isotope": "87Rb", "quadrupole_coupling_size_MHz": 1.5, "highest_NQR_line_MHz": 0.826}, "La": {"Vzz_1e21_V_per_m2": 5.66, "asymmetry": 0.72, "Vzz_axis": "towards a neighbouring Se", "isotope": "139La", "quadrupole_coupling_size_MHz": 28.2, "highest_NQR_line_MHz": 5.71}, "Cd": {"Vzz_1e21_V_per_m2": -7.57, "asymmetry": 0.06}, "Se1": {"Vzz_1e21_V_per_m2": 12.6, "asymmetry": 1.0}, "Se2": {"Vzz_1e21_V_per_m2": 19.2, "asymmetry": 0.03}}}, "structure": {"cell": {"a": 4.414, "b": 14.943, "c": 11.518}, "sites": [["Rb", "4c", 0, 0.2546, 0.25], ["La", "4a", 0, 0, 0], ["Cd", "4c", 0, 0.5381, 0.25], ["Se", "4c", 0, 0.9323, 0.25], ["Se", "8f", 0, 0.3694, 0.5583]], "relaxed_in": "r²SCAN+rVV10", "starting_structure": "a calculated one from the Alexandria database"}, "ground_state": {"method": "r²SCAN+rVV10", "program": "dft", "energy_above_hull_meV_per_atom": 11, "magnetic_order": "none"}, "notes_on_the_results": {"notes": ["Where the asymmetry is near 1, Vzz's sign and axis say little."]}, "run_times": {"this_property": ["r²SCAN+rVV10 single point with electric field gradients (12 atoms, 120 k-points): 51 s on 4 vCPUs (Intel Xeon)."]}}